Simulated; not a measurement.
{"series": "Hf0.5Zr0.5O2 with n Ta on cation sites and n N on anion sites, in a cell of 32 formula units, stress-free", "what_changes": "the number n", "about": "These values are gathered from the members' own records, and the series may have further members that aren't given here. A pair of members is compared in the methods that have both. The methods disagree on it if two put it in opposite orders, each by more than any stated margin, and it's otherwise too close to tell if one is within that margin. Signs are counted likewise. A percentage is null where the mean size is within the margin. Agreement between methods doesn't show that they're right.", "quantities": [{"quantity": "the monoclinic (P2₁/c) phase's energy over the polar phase's, in meV per formula unit", "methods_and_checks": ["DFT, from structures that the learned potential PET-MAD proposed. Each semilocal functional has its own relaxations, and any other method is a single point on those of r²SCAN+rVV10. The nearest checks against measurements follow, for r²SCAN+rVV10. The tetragonal phase's energy over the monoclinic's at 0 K, against the heats of that change in hot HfO2 and ZrO2: 28% too high on 2 values (mark 30%); the change is 98% off. This missed our marks. Whether the dopants with which one lab found a high remanent polarisation (Y, La, Sr, Ba, Nd, Sm and Er) favour polar over monoclinic HfO2, at 6.25%, more than those with a low one (Al, Ga, In, Mg, Co and Ni): 42 of 42 pairs go the right way. This met our marks. The order within either group wasn't tested. Which way HfO2's phases move with more Y, Sr, Ba, Mg or Ce, against experiment: 5 of 6 go the right way. This met our marks. The wrong one is Mg's."], "members": [{"member": "n = 0 (Hf16Zr16O64)", "r²SCAN+rVV10": -38.9, "r²SCAN": -55.7, "PBEsol": -56.4, "LDA": -44.2, "HSE06": -65.6}, {"member": "n = 1 (Zr16Hf15TaO63N)", "r²SCAN+rVV10": -41.3, "r²SCAN": -58.4, "PBEsol": -59.2, "LDA": -47.0, "HSE06": -69.2}, {"member": "n = 2 (Hf15Zr15Ta2O62N2)", "r²SCAN+rVV10": -45.2, "r²SCAN": -62.3, "PBEsol": -62.9, "LDA": -51.0, "HSE06": -73.3}, {"member": "n = 4 (Hf14Zr14Ta4O60N4)", "r²SCAN+rVV10": -51.1, "r²SCAN": -68.0, "PBEsol": -68.6, "LDA": -57.4, "HSE06": -79.4}], "agreement": {"margin": 2.0, "all methods": {"on_each_member's_sign": {"agree": 4, "disagree": 0}, "on_each_pair's_order": {"agree": 6, "disagree": 0}}, "r²SCAN against r²SCAN+rVV10": {"on_each_member's_sign": {"agree": 4, "disagree": 0}, "on_each_pair's_order": {"agree": 6, "disagree": 0}, "mean_difference": -17.0, "mean_absolute_difference_as_percent_of_the_mean_size": 38.5, "mean_absolute_difference_in_changes_between_members_as_percent_of_their_mean_size": 2.7}, "PBEsol against r²SCAN+rVV10": {"on_each_member's_sign": {"agree": 4, "disagree": 0}, "on_each_pair's_order": {"agree": 6, "disagree": 0}, "mean_difference": -17.6, "mean_absolute_difference_as_percent_of_the_mean_size": 40.0, "mean_absolute_difference_in_changes_between_members_as_percent_of_their_mean_size": 3.5}, "LDA against r²SCAN+rVV10": {"on_each_member's_sign": {"agree": 4, "disagree": 0}, "on_each_pair's_order": {"agree": 6, "disagree": 0}, "mean_difference": -5.78, "mean_absolute_difference_as_percent_of_the_mean_size": 13.1, "mean_absolute_difference_in_changes_between_members_as_percent_of_their_mean_size": 7.7}, "HSE06 against r²SCAN+rVV10": {"on_each_member's_sign": {"agree": 4, "disagree": 0}, "on_each_pair's_order": {"agree": 6, "disagree": 0}, "mean_difference": -27.8, "mean_absolute_difference_as_percent_of_the_mean_size": 62.9, "mean_absolute_difference_in_changes_between_members_as_percent_of_their_mean_size": 12.3}}}, {"quantity": "the tetragonal (P4₂/nmc) phase's energy over the polar phase's, in meV per formula unit", "methods_and_checks": ["DFT, from structures that the learned potential PET-MAD proposed. Each semilocal functional has its own relaxations, and any other method is a single point on those of r²SCAN+rVV10. The nearest checks against measurements follow, for r²SCAN+rVV10. The tetragonal phase's energy over the monoclinic's at 0 K, against the heats of that change in hot HfO2 and ZrO2: 28% too high on 2 values (mark 30%); the change is 98% off. This missed our marks. Whether the dopants with which one lab found a high remanent polarisation (Y, La, Sr, Ba, Nd, Sm and Er) favour polar over monoclinic HfO2, at 6.25%, more than those with a low one (Al, Ga, In, Mg, Co and Ni): 42 of 42 pairs go the right way. This met our marks. The order within either group wasn't tested. Which way HfO2's phases move with more Y, Sr, Ba, Mg or Ce, against experiment: 5 of 6 go the right way. This met our marks. The wrong one is Mg's."], "members": [{"member": "n = 0 (Hf16Zr16O64)", "r²SCAN+rVV10": 53.9, "r²SCAN": 56.4, "PBEsol": 50.5, "LDA": 39.2, "HSE06": 54.2}, {"member": "n = 1 (Zr16Hf15TaO63N)", "r²SCAN+rVV10": 53.1, "r²SCAN": 54.6, "PBEsol": 51.0, "LDA": 40.8, "HSE06": 53.7}, {"member": "n = 2 (Hf15Zr15Ta2O62N2)", "note": "Its own record lists a doubt. Of the Hf and Zr that could have eight bonds in the tetragonal cell, fewer keep them in r²SCAN (47%) than in r²SCAN+rVV10 (87%). So that cell has distorted there, and part of the difference between the functionals is one of structure.", "r²SCAN+rVV10": 51.4, "PBEsol": 51.1, "LDA": 44.3, "HSE06": 50.5}, {"member": "n = 4 (Hf14Zr14Ta4O60N4)", "r²SCAN+rVV10": 54.6, "r²SCAN": 52.6, "PBEsol": 54.3, "LDA": 50.5, "HSE06": 52.5}]}, {"quantity": "the polar phase's gap, in eV", "methods_and_checks": ["DFT, from structures that the learned potential PET-MAD proposed. Each semilocal functional has its own relaxations, and any other method is a single point on those of r²SCAN+rVV10. The gap counts a defect's level. The nearest checks against measurements follow. The HSE06 gap, against a film of Hf0.5Zr0.5O2: 6% too high on 1 value (mark 10%). This met our marks."], "members": [{"member": "n = 0 (Hf16Zr16O64)", "r²SCAN+rVV10": 4.58, "r²SCAN": 4.58, "PBEsol": 4.03, "LDA": 4.05, "HSE06": 5.72}, {"member": "n = 1 (Zr16Hf15TaO63N)", "r²SCAN+rVV10": 4.02, "r²SCAN": 4.04, "PBEsol": 3.55, "LDA": 3.53, "HSE06": 5.03}, {"member": "n = 2 (Hf15Zr15Ta2O62N2)", "r²SCAN+rVV10": 3.94, "r²SCAN": 3.96, "PBEsol": 3.49, "LDA": 3.47, "HSE06": 4.95}, {"member": "n = 4 (Hf14Zr14Ta4O60N4)", "r²SCAN+rVV10": 3.51, "r²SCAN": 3.53, "PBEsol": 3.09, "LDA": 3.07, "HSE06": 4.44}], "agreement": {"margin": 0.03, "all methods": {"on_each_member's_sign": {"agree": 4, "disagree": 0}, "on_each_pair's_order": {"agree": 6, "disagree": 0}}, "r²SCAN against r²SCAN+rVV10": {"on_each_member's_sign": {"agree": 4, "disagree": 0}, "on_each_pair's_order": {"agree": 6, "disagree": 0}, "mean_difference": 0.015, "mean_absolute_difference_as_percent_of_the_mean_size": 0.4, "mean_absolute_difference_in_changes_between_members_as_percent_of_their_mean_size": 1.8}, "PBEsol against r²SCAN+rVV10": {"on_each_member's_sign": {"agree": 4, "disagree": 0}, "on_each_pair's_order": {"agree": 6, "disagree": 0}, "mean_difference": -0.472, "mean_absolute_difference_as_percent_of_the_mean_size": 11.8, "mean_absolute_difference_in_changes_between_members_as_percent_of_their_mean_size": 12.5}, "LDA against r²SCAN+rVV10": {"on_each_member's_sign": {"agree": 4, "disagree": 0}, "on_each_pair's_order": {"agree": 6, "disagree": 0}, "mean_difference": -0.482, "mean_absolute_difference_as_percent_of_the_mean_size": 12.0, "mean_absolute_difference_in_changes_between_members_as_percent_of_their_mean_size": 8.8}, "HSE06 against r²SCAN+rVV10": {"on_each_member's_sign": {"agree": 4, "disagree": 0}, "on_each_pair's_order": {"agree": 6, "disagree": 0}, "mean_difference": 1.02, "mean_absolute_difference_as_percent_of_the_mean_size": 25.5, "mean_absolute_difference_in_changes_between_members_as_percent_of_their_mean_size": 19.1}}}, {"quantity": "the barrier to uniform reversal by the tetragonal structure, in meV per formula unit", "methods_and_checks": ["DFT, from structures that the learned potential PET-MAD proposed. Each semilocal functional has its own relaxations, and any other method is a single point on those of r²SCAN+rVV10. A barrier is its top over the starting state, so it leaves out the larger climb from any lower structure on the way. Barriers have no measured values. The nearest checks against measurements follow, for r²SCAN+rVV10. The steepest slope of a uniform reversal's energy against its polarisation, on the route where it's least, against the coercive fields along c of (111) HfO2 films with Ce, Y or Zr: 7.7 times as large on 5 values (mark 50%). This missed our marks. Films switch by nuclei and moving walls."], "members": [{"member": "n = 0 (Hf16Zr16O64)", "r²SCAN+rVV10": 62.2, "r²SCAN": 61.1, "PBEsol": 59.2, "LDA": 56.9, "HSE06": 59.4}, {"member": "n = 1 (Zr16Hf15TaO63N)", "r²SCAN+rVV10": 60.3, "r²SCAN": 59.4, "PBEsol": 58.5, "LDA": 56.9, "HSE06": 57.9}, {"member": "n = 2 (Hf15Zr15Ta2O62N2)", "r²SCAN+rVV10": 60.0, "r²SCAN": 58.6, "PBEsol": 59.1, "LDA": 57.3, "HSE06": 57.1}, {"member": "n = 4 (Hf14Zr14Ta4O60N4)", "r²SCAN+rVV10": 68.5, "r²SCAN": 62.3, "PBEsol": 68.4, "LDA": 72.1, "HSE06": 62.3}], "agreement": {"margin": 2.0, "all methods": {"on_each_member's_sign": {"agree": 4, "disagree": 0}, "on_each_pair's_order": {"agree": 2, "disagree": 0, "too_close_to_tell": 4}}, "r²SCAN against r²SCAN+rVV10": {"on_each_member's_sign": {"agree": 4, "disagree": 0}, "on_each_pair's_order": {"agree": 3, "disagree": 0, "too_close_to_tell": 3}, "mean_difference": -2.4, "mean_absolute_difference_as_percent_of_the_mean_size": 3.8, "mean_absolute_difference_in_changes_between_members_as_percent_of_their_mean_size": 59.1}, "PBEsol against r²SCAN+rVV10": {"on_each_member's_sign": {"agree": 4, "disagree": 0}, "on_each_pair's_order": {"agree": 3, "disagree": 0, "too_close_to_tell": 3}, "mean_difference": -1.45, "mean_absolute_difference_as_percent_of_the_mean_size": 2.3, "mean_absolute_difference_in_changes_between_members_as_percent_of_their_mean_size": 35.0}, "LDA against r²SCAN+rVV10": {"on_each_member's_sign": {"agree": 4, "disagree": 0}, "on_each_pair's_order": {"agree": 3, "disagree": 0, "too_close_to_tell": 3}, "mean_difference": -1.95, "mean_absolute_difference_as_percent_of_the_mean_size": 6.0, "mean_absolute_difference_in_changes_between_members_as_percent_of_their_mean_size": 100.0}, "HSE06 against r²SCAN+rVV10": {"on_each_member's_sign": {"agree": 4, "disagree": 0}, "on_each_pair's_order": {"agree": 4, "disagree": 0, "too_close_to_tell": 2}, "mean_difference": -3.58, "mean_absolute_difference_as_percent_of_the_mean_size": 5.7, "mean_absolute_difference_in_changes_between_members_as_percent_of_their_mean_size": 42.0}}}, {"quantity": "the barrier to uniform reversal across the cation planes, in meV per formula unit", "methods_and_checks": ["DFT, from structures that the learned potential PET-MAD proposed. Each semilocal functional has its own relaxations, and any other method is a single point on those of r²SCAN+rVV10. A barrier is its top over the starting state, so it leaves out the larger climb from any lower structure on the way. Barriers have no measured values. The nearest checks against measurements follow, for r²SCAN+rVV10. The steepest slope of a uniform reversal's energy against its polarisation, on the route where it's least, against the coercive fields along c of (111) HfO2 films with Ce, Y or Zr: 7.7 times as large on 5 values (mark 50%). This missed our marks. Films switch by nuclei and moving walls."], "members": [{"member": "n = 0 (Hf16Zr16O64)", "r²SCAN+rVV10": 148.2, "r²SCAN": 161.8, "PBEsol": 152.4, "LDA": 148.3, "HSE06": 181.5}, {"member": "n = 1 (Zr16Hf15TaO63N)", "r²SCAN+rVV10": 146.1, "r²SCAN": 158.8, "PBEsol": 146.9, "LDA": 142.6, "HSE06": 177.3}, {"member": "n = 2 (Hf15Zr15Ta2O62N2)", "r²SCAN+rVV10": 148.8, "r²SCAN": 160.1, "PBEsol": 151.4, "LDA": 150.6, "HSE06": 178.1}, {"member": "n = 4 (Hf14Zr14Ta4O60N4)", "r²SCAN+rVV10": 134.8, "r²SCAN": 144.0, "PBEsol": 136.9, "LDA": 138.1, "HSE06": 160.2}], "agreement": {"margin": 2.0, "all methods": {"on_each_member's_sign": {"agree": 4, "disagree": 0}, "on_each_pair's_order": {"agree": 4, "disagree": 1, "too_close_to_tell": 1}}, "r²SCAN against r²SCAN+rVV10": {"on_each_member's_sign": {"agree": 4, "disagree": 0}, "on_each_pair's_order": {"agree": 4, "disagree": 0, "too_close_to_tell": 2}, "mean_difference": 11.7, "mean_absolute_difference_as_percent_of_the_mean_size": 8.1, "mean_absolute_difference_in_changes_between_members_as_percent_of_their_mean_size": 33.1}, "PBEsol against r²SCAN+rVV10": {"on_each_member's_sign": {"agree": 4, "disagree": 0}, "on_each_pair's_order": {"agree": 5, "disagree": 0, "too_close_to_tell": 1}, "mean_difference": 2.43, "mean_absolute_difference_as_percent_of_the_mean_size": 1.7, "mean_absolute_difference_in_changes_between_members_as_percent_of_their_mean_size": 24.3}, "LDA against r²SCAN+rVV10": {"on_each_member's_sign": {"agree": 4, "disagree": 0}, "on_each_pair's_order": {"agree": 5, "disagree": 0, "too_close_to_tell": 1}, "mean_difference": 0.425, "mean_absolute_difference_as_percent_of_the_mean_size": 1.5, "mean_absolute_difference_in_changes_between_members_as_percent_of_their_mean_size": 50.1}, "HSE06 against r²SCAN+rVV10": {"on_each_member's_sign": {"agree": 4, "disagree": 0}, "on_each_pair's_order": {"agree": 4, "disagree": 0, "too_close_to_tell": 2}, "mean_difference": 29.8, "mean_absolute_difference_as_percent_of_the_mean_size": 20.6, "mean_absolute_difference_in_changes_between_members_as_percent_of_their_mean_size": 58.0}}}, {"quantity": "the barrier on the lowest free path found, in meV per formula unit", "methods_and_checks": ["DFT, from structures that the learned potential PET-MAD proposed. Each semilocal functional has its own relaxations, and any other method is a single point on those of r²SCAN+rVV10. A barrier is its top over the starting state, so it leaves out the larger climb from any lower structure on the way. On a free path the rows of atoms needn't reverse in step, so its barrier depends on the cell's size. The main method is r²SCAN+rVV10. The other methods have only the saddle that is highest in the main one. Barriers have no measured values. The nearest checks against measurements follow, for r²SCAN+rVV10. The steepest slope of a uniform reversal's energy against its polarisation, on the route where it's least, against the coercive fields along c of (111) HfO2 films with Ce, Y or Zr: 7.7 times as large on 5 values (mark 50%). This missed our marks. Films switch by nuclei and moving walls."], "members": [{"member": "n = 0 (Hf16Zr16O64)", "r²SCAN+rVV10": 56.8, "r²SCAN": 61.4, "PBEsol": 56.3, "LDA": 55.9}, {"member": "n = 1 (Zr16Hf15TaO63N)", "r²SCAN+rVV10": 55.7, "r²SCAN": 60.4, "PBEsol": 54.7, "LDA": 54.0}, {"member": "n = 2 (Hf15Zr15Ta2O62N2)", "r²SCAN+rVV10": 58.1, "r²SCAN": 54.6, "PBEsol": 55.9, "LDA": 56.5, "HSE06": 53.7}, {"member": "n = 4 (Hf14Zr14Ta4O60N4)", "r²SCAN+rVV10": 55.1, "r²SCAN": 58.9, "PBEsol": 54.1, "LDA": 55.0, "HSE06": 64.1}]}, {"quantity": "the polarisation that reverses by the tetragonal structure, in μC/cm²", "methods_and_checks": ["DFT, from structures that the learned potential PET-MAD proposed. Each semilocal functional has its own relaxations, and any other method is a single point on those of r²SCAN+rVV10. The nearest checks against measurements follow, for r²SCAN+rVV10. The polarisation by the tetragonal route, against spontaneous ones inferred from Y-doped HfO2 films: 12% off on 3 values (mark 20%). This met our marks. That polarisation, against √3 times the remanent one of (111) HfO2 films with Ce, Y or Zr: 2.1 times as large on 5 values (mark 20%); the changes are 46% off; 2 of 2 go the right way. This missed our marks. A remanent value counts only the part of a film that is polar and switches."], "members": [{"member": "n = 0 (Hf16Zr16O64)", "r²SCAN+rVV10": 53.8, "r²SCAN": 52.0, "PBEsol": 54.5, "LDA": 56.7}, {"member": "n = 1 (Zr16Hf15TaO63N)", "r²SCAN+rVV10": 53.5, "r²SCAN": 51.7, "PBEsol": 54.3, "LDA": 56.5}, {"member": "n = 2 (Hf15Zr15Ta2O62N2)", "r²SCAN+rVV10": 53.5, "r²SCAN": 51.6, "PBEsol": 54.4, "LDA": 56.6}, {"member": "n = 4 (Hf14Zr14Ta4O60N4)", "r²SCAN+rVV10": 54.4, "r²SCAN": 52.3, "PBEsol": 55.1, "LDA": 57.3}], "agreement": {"margin": 0.3, "all methods": {"on_each_member's_sign": {"agree": 4, "disagree": 0}, "on_each_pair's_order": {"agree": 2, "disagree": 0, "too_close_to_tell": 4}}, "r²SCAN against r²SCAN+rVV10": {"on_each_member's_sign": {"agree": 4, "disagree": 0}, "on_each_pair's_order": {"agree": 2, "disagree": 0, "too_close_to_tell": 4}, "mean_difference": -1.9, "mean_absolute_difference_as_percent_of_the_mean_size": 3.5, "mean_absolute_difference_in_changes_between_members_as_percent_of_their_mean_size": 33.3}, "PBEsol against r²SCAN+rVV10": {"on_each_member's_sign": {"agree": 4, "disagree": 0}, "on_each_pair's_order": {"agree": 3, "disagree": 0, "too_close_to_tell": 3}, "mean_difference": 0.775, "mean_absolute_difference_as_percent_of_the_mean_size": 1.4, "mean_absolute_difference_in_changes_between_members_as_percent_of_their_mean_size": 23.3}, "LDA against r²SCAN+rVV10": {"on_each_member's_sign": {"agree": 4, "disagree": 0}, "on_each_pair's_order": {"agree": 3, "disagree": 0, "too_close_to_tell": 3}, "mean_difference": 2.98, "mean_absolute_difference_as_percent_of_the_mean_size": 5.5, "mean_absolute_difference_in_changes_between_members_as_percent_of_their_mean_size": 23.3}}}, {"quantity": "the polarisation that reverses across the cation planes, in μC/cm²", "methods_and_checks": ["DFT, from structures that the learned potential PET-MAD proposed. Each semilocal functional has its own relaxations, and any other method is a single point on those of r²SCAN+rVV10. The nearest checks against measurements follow, for r²SCAN+rVV10. The polarisation by the tetragonal route, against spontaneous ones inferred from Y-doped HfO2 films: 12% off on 3 values (mark 20%). This met our marks. That polarisation, against √3 times the remanent one of (111) HfO2 films with Ce, Y or Zr: 2.1 times as large on 5 values (mark 20%); the changes are 46% off; 2 of 2 go the right way. This missed our marks. A remanent value counts only the part of a film that is polar and switches."], "members": [{"member": "n = 0 (Hf16Zr16O64)", "r²SCAN+rVV10": 67.3, "r²SCAN": 68.5, "PBEsol": 67.0, "LDA": 66.7}, {"member": "n = 1 (Zr16Hf15TaO63N)", "r²SCAN+rVV10": 67.2, "r²SCAN": 68.5, "PBEsol": 66.9, "LDA": 66.7}, {"member": "n = 2 (Hf15Zr15Ta2O62N2)", "r²SCAN+rVV10": 67.2, "r²SCAN": 68.5, "PBEsol": 66.9, "LDA": 66.7}, {"member": "n = 4 (Hf14Zr14Ta4O60N4)", "r²SCAN+rVV10": 67.2, "r²SCAN": 68.6, "PBEsol": 66.8, "LDA": 66.6}], "agreement": {"margin": 0.3, "all methods": {"on_each_member's_sign": {"agree": 4, "disagree": 0}, "on_each_pair's_order": {"agree": 0, "disagree": 0, "too_close_to_tell": 6}}, "r²SCAN against r²SCAN+rVV10": {"on_each_member's_sign": {"agree": 4, "disagree": 0}, "on_each_pair's_order": {"agree": 0, "disagree": 0, "too_close_to_tell": 6}, "mean_difference": 1.3, "mean_absolute_difference_as_percent_of_the_mean_size": 1.9, "mean_absolute_difference_in_changes_between_members_as_percent_of_their_mean_size": null}, "PBEsol against r²SCAN+rVV10": {"on_each_member's_sign": {"agree": 4, "disagree": 0}, "on_each_pair's_order": {"agree": 0, "disagree": 0, "too_close_to_tell": 6}, "mean_difference": -0.325, "mean_absolute_difference_as_percent_of_the_mean_size": 0.5, "mean_absolute_difference_in_changes_between_members_as_percent_of_their_mean_size": null}, "LDA against r²SCAN+rVV10": {"on_each_member's_sign": {"agree": 4, "disagree": 0}, "on_each_pair's_order": {"agree": 0, "disagree": 0, "too_close_to_tell": 6}, "mean_difference": -0.55, "mean_absolute_difference_as_percent_of_the_mean_size": 0.8, "mean_absolute_difference_in_changes_between_members_as_percent_of_their_mean_size": null}}}]}